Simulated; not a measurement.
{"layers_of": "Cp", "formula": "C5H5", "series": "Only the coverage changes.", "abbreviations": {"Cp": "cyclopentadienyl, C5H5"}, "face": "Ni₂Al₃(10-11)", "about": "Part of a network of reactions for the thermal atomic layer deposition of Ni2Al3 on itself. The slab was cut from the crystal at rev-vdW-DF2's lattice (a = 4.023, c = 4.895 Å), and is 8.5 Å thick, with its lowest 56% of atoms held and Al outermost. In rev-vdW-DF2 it had the lowest surface energy of 27 endings of 9 low-index faces that aren't polar, each in its smallest cell, at chemical potentials midway between those of the film's equilibria with its two neighbouring solids. In rev-vdW-DF2's tests of this slab with Cl, CO and an adatom, a finer k-mesh than the energies' moved an energy of adsorption by up to 0.01 eV (0.9%), a wider cell (where the site was the same) by 0.01 eV (0.9%), and more held layers by 0.04 eV (2.9%), where the percentages are of those energies' mean size.", "method": "Plane-wave PAW DFT in our DFT code. rev-vdW-DF2 made the structures and vibrations, from starts that learned potentials proposed, and r²SCAN+rVV10, optB88-vdW and RPBE are single points on those structures. optB88-vdW is close kin to rev-vdW-DF2, so their agreement shows little. RPBE has no dispersion, so it binds large fragments too weakly, to the slab and to each other. A star marks what is adsorbed. Energies are electronic, with no zero-point energy unless they say so. PET-MAD ran with D3 dispersion. The slab is Al60Ni30, with its lowest 50 atoms held, in a cell of 1.21 nm² by 27.5 Å, with a dipole correction. Its k-mesh is 2×2 shifted for structures and 3×3 for energies, which are extrapolated from a Gaussian smearing of 0.2 eV. Each energy had a search for lower electronic states. rev-vdW-DF2's also tested for a magnet, and the other methods have spin only where it found one. Each layer is the lowest that was found with every copy whole and touching the slab, and with no atom of the slab over about 1.8 Å from its site. It has to repeat with the cell, so an order that doesn't fit is missed. Copies may not come within bonding distance, of about 1.25 single bonds, except by metal, Si or B atoms, or as bare P. Nothing here tests a layer against breaking up, or against a compound of the film. The cell holds only a few copies, and some counts can't pack evenly in it. So where the binding jumps, and by how much, depends on the cell as well as on the ligand. ", "known_errors": ["Against 9 binding energies of H, O and small molecules on Ru, Rh and Ir, derived from measurements, the mean absolute error was 0.33 eV (29% of the mean size) in rev-vdW-DF2, 0.49 (43%) in r²SCAN+rVV10, 0.33 (29%) in optB88-vdW and 0.29 (25%) in RPBE. In rev-vdW-DF2, all of them were too strong. RPBE's error is mostly that of NH₃ and two alkanes, which it binds too weakly or not at all. In rev-vdW-DF2, 7 differences between them of over 0.2 eV (0.61 on average) were 25% off, and 100% had the right sign. So rev-vdW-DF2 missed our pass mark (0.2 eV and 25%, with differences under 50% off and 85% right in sign). Trends between faces are barely tested. No measured case had a halogen, a precursor or a large ligand, or was on Mo or a compound.", "Against the 7 densest layers seen in vacuum on Ru and Rh, the mean absolute error was 0.10 of a layer (17% of the mean size) in rev-vdW-DF2, 0.14 (23%) in r²SCAN+rVV10, 0.10 (17%) in optB88-vdW and 0.08 (14%) in RPBE. Ours end where one more molecule binds by under 30 kT, partly at assumed temperatures, and Cl's and Br's were 56% and 31% too dense in rev-vdW-DF2, though slow sticking may limit the measured ones. Against 2 measured falls of binding with coverage on Ru, the mean absolute error was 0.18 eV (41% of the mean size) in rev-vdW-DF2, 0.15 (34%) in r²SCAN+rVV10, 0.18 (40%) in optB88-vdW and 0.07 (16%) in RPBE. So rev-vdW-DF2 met our pass mark (20% in the layers, and 0.2 eV and 50% in the falls). No measured case was of a large ligand, or on Mo or a compound.", "For 42 random fragments and faces, a search twice as long from another seed differed by 0.010 eV a copy on average over 216 counts (4% of their mean change with coverage), and 0.24 at worst, where no atom of the slab had moved by over 0.8 Å. Where one had, it was 0.037 eV a copy on average over 69 counts (11% of their mean change with coverage), and 0.23 at worst.", "In 54 random cases with no spin in the narrower cells, VASP's r²SCAN+rVV10 gave the changes in a copy's mean energy with coverage within 0.011 eV of this program's on average (2.4% of their mean size), and 0.05 eV at worst."], "search": "At each count the learned potential PET-MAD began 64 to 96 relaxations, of ordered and random arrangements and of changes to the lowest. Another learned potential also ranked the lowest, with short anneals. DFT relaxed up to 5 of each count, and a lower one may exist.", "reaction": "5 CH4(g) → (Cp)* + 7.5 H2(g)", "how_to_read": "A further copy's energy is the mean for those added since the row before. Structures have z from the clean slab's highest atom, and leave out H. Distances between copies leave out H.", "clean_face_in_rev-vdW-DF2": {"sides_Å": [[11.72, 0.0], [-5.55, 10.32]], "repeats_of_its_smallest_cell": 5, "work_function_eV": 3.87, "highest_atoms_Å": "Ni -1.27 9.65 -1.27; Ni 0.83 1.39 -1.27; Ni 2.19 7.58 -1.27; Ni 5.64 5.52 -1.28; Ni 9.09 3.45 -1.27; Ni 6.43 2.92 -1.21; Ni 2.98 4.98 -1.21; Ni 9.88 0.86 -1.21; Ni -3.93 9.11 -1.21; Ni -0.48 7.05 -1.21; Al 5.34 1.11 0.00; Al 1.90 3.17 0.00; Al 3.25 9.36 0.00; Al 6.70 7.30 0.00; Al -1.56 5.23 0.00; Al 7.98 1.59 -0.06; Al 4.53 3.67 -0.06; Al 5.88 9.85 -0.06; Al -2.38 7.78 -0.06; Al 1.07 5.72 -0.06; Al 0.63 8.89 -0.01; Al 2.72 0.63 0.00; Al 4.08 6.82 0.00; Al 7.53 4.76 -0.01; Al -0.73 2.70 -0.01"}, "layers": [{"copies": 1, "per_nm²": 0.8, "each_further_copy_eV": {"rev-vdW-DF2": 4.31, "r²SCAN+rVV10": 5.03, "optB88-vdW": 4.22, "RPBE": 5.74, "range": "1.52 eV, 32% of their mean size (0.81 eV without RPBE)", "signs": "agree"}, "in_rev-vdW-DF2": {"copies_by_their_bonds": {"C to 1 Al (×3)": 1}, "bonds_to_the_slab_Å": {"C–Al": "2.04 to 2.07"}, "mean_bader_charge_e": -1.93, "work_function_eV": 3.84, "largest_move_of_a_slab_atom_Å": 0.38, "structure_Å": "C 10.14 2.79 2.09; C 10.35 4.21 2.45; C 9.17 4.92 2.45; C 8.01 4.06 2.09; C 8.59 2.61 2.04"}}, {"copies": 2, "per_nm²": 1.7, "each_further_copy_eV": {"rev-vdW-DF2": 4.57, "r²SCAN+rVV10": 5.36, "optB88-vdW": 4.47, "RPBE": 6.07, "range": "1.60 eV, 31% of their mean size (0.89 eV without RPBE)", "signs": "agree"}, "mean_of_all_copies_eV": {"rev-vdW-DF2": 4.44, "r²SCAN+rVV10": 5.19, "optB88-vdW": 4.34, "RPBE": 5.9}, "in_rev-vdW-DF2": {"copies_by_their_bonds": {"C to 1 Al (×3)": 2}, "bonds_to_the_slab_Å": {"C–Al": "2.05 to 2.08"}, "to_the_nearest_other_copy_Å": "4.01", "mean_bader_charge_e": -1.89, "work_function_eV": 3.89, "largest_move_of_a_slab_atom_Å": 0.37, "structure_Å": "C 8.03 4.10 2.07; C 9.20 4.92 2.44; C 10.36 4.19 2.45; C 10.12 2.77 2.11; C 8.57 2.64 2.03; C 1.09 8.16 2.11; C 2.23 9.05 2.45; C 3.42 8.38 2.44; C 3.26 6.95 2.07; C 1.71 6.73 2.03"}}, {"copies": 3, "per_nm²": 2.5, "each_further_copy_eV": {"rev-vdW-DF2": 4.88, "r²SCAN+rVV10": 5.56, "optB88-vdW": 4.79, "RPBE": 6.5, "range": "1.71 eV, 31% of their mean size (0.77 eV without RPBE)", "signs": "agree"}, "mean_of_all_copies_eV": {"rev-vdW-DF2": 4.58, "r²SCAN+rVV10": 5.31, "optB88-vdW": 4.49, "RPBE": 6.1}, "in_rev-vdW-DF2": {"copies_by_their_bonds": {"C to 1 Al (×3)": 2, "C to 1 Al": 1}, "bonds_to_the_slab_Å": {"C–Al": "2.06 to 2.18"}, "to_the_nearest_other_copy_Å": "3.89 to 3.95", "mean_bader_charge_e": -1.55, "work_function_eV": 3.76, "largest_move_of_a_slab_atom_Å": 0.21, "structure_Å": "C 2.80 8.66 1.97; C 1.24 8.48 2.03; C 1.04 7.05 2.35; C 2.22 6.35 2.37; C 3.38 7.21 2.06; C 1.48 2.44 1.97; C 2.07 0.99 2.03; C 0.91 0.13 2.35; C -0.27 0.83 2.37; C -0.07 2.26 2.06; C 7.28 4.31 2.24; C 7.78 2.96 2.46; C 6.70 2.12 2.72; C 5.51 2.89 2.71; C 5.84 4.22 2.45"}}, {"copies": 4, "per_nm²": 3.3, "each_further_copy_eV": {"rev-vdW-DF2": 5.52, "r²SCAN+rVV10": 6.15, "optB88-vdW": 5.39, "RPBE": 7.46, "range": "2.07 eV, 34% of their mean size (0.76 eV without RPBE)", "signs": "agree"}, "mean_of_all_copies_eV": {"rev-vdW-DF2": 4.82, "r²SCAN+rVV10": 5.52, "optB88-vdW": 4.72, "RPBE": 6.44}, "in_rev-vdW-DF2": {"copies_by_their_bonds": {"C to 1 Al": 2, "C to 1 Al (×4)": 1, "C to 1 Al (×5)": 1}, "bonds_to_the_slab_Å": {"C–Al": "2.02 to 2.53"}, "to_the_nearest_other_copy_Å": "3.25 to 3.51", "mean_bader_charge_e": -1.36, "work_function_eV": 3.85, "largest_move_of_a_slab_atom_Å": 0.34, "structure_Å": "C 9.20 2.48 2.43; C 8.97 1.19 2.92; C 10.22 0.54 3.08; C 11.23 1.42 2.72; C 10.64 2.65 2.26; C 7.96 8.02 2.42; C 6.93 7.04 2.37; C 7.56 5.76 2.59; C 8.93 5.97 2.73; C 9.20 7.36 2.58; C 2.79 2.71 1.84; C 3.05 1.17 1.92; C 4.50 1.03 2.26; C 5.10 2.26 2.37; C 4.21 3.36 2.00; C 2.69 8.50 1.95; C 3.31 7.06 1.98; C 2.16 6.17 2.27; C 0.97 6.86 2.31; C 1.14 8.29 2.03"}}, {"copies": 5, "per_nm²": 4.1, "each_further_copy_eV": {"rev-vdW-DF2": 6.78, "r²SCAN+rVV10": 7.63, "optB88-vdW": 6.6, "RPBE": 8.04, "range": "1.44 eV, 20% of their mean size (1.03 eV without RPBE)", "signs": "agree"}, "mean_of_all_copies_eV": {"rev-vdW-DF2": 5.21, "r²SCAN+rVV10": 5.94, "optB88-vdW": 5.09, "RPBE": 6.76}, "in_rev-vdW-DF2": {"copies_by_their_bonds": {"C to 1 Al": 4, "C to 1 Al (×3)": 1}, "bonds_to_the_slab_Å": {"C–Al": "2.04 to 2.21"}, "to_the_nearest_other_copy_Å": "3.06 to 3.24", "mean_bader_charge_e": -0.94, "work_function_eV": 4.28, "largest_move_of_a_slab_atom_Å": 0.4, "structure_Å": "C 3.47 7.51 4.08; C 4.44 7.22 3.15; C 3.93 6.18 2.24; C 2.60 5.85 2.77; C 2.33 6.66 3.85; C 1.95 2.37 2.37; C 1.91 0.92 2.01; C 0.40 0.56 1.99; C -0.34 1.91 2.08; C 0.68 2.89 2.47; C 0.59 11.46 2.59; C 0.04 10.19 2.38; C 1.12 9.26 2.17; C 2.34 10.00 2.35; C 2.02 11.34 2.57; C 9.13 4.67 3.92; C 7.89 5.23 4.38; C 6.93 5.02 3.42; C 7.52 4.32 2.28; C 8.92 4.10 2.69; C -1.18 7.93 4.24; C -1.17 7.24 3.05; C -2.43 7.51 2.34; C -3.20 8.35 3.26; C -2.44 8.61 4.37"}}, {"copies": 6, "per_nm²": 5.0, "each_further_copy_eV": {"rev-vdW-DF2": 7.42, "r²SCAN+rVV10": 8.07, "optB88-vdW": 7.26, "RPBE": 9.59, "range": "2.33 eV, 29% of their mean size (0.81 eV without RPBE)", "signs": "agree"}, "mean_of_all_copies_eV": {"rev-vdW-DF2": 5.58, "r²SCAN+rVV10": 6.3, "optB88-vdW": 5.45, "RPBE": 7.23}, "in_rev-vdW-DF2": {"copies_by_their_bonds": {"C to 1 Al": 4, "C to 1 Al (×4)": 1, "C to 1 Al (×2)": 1}, "bonds_to_the_slab_Å": {"C–Al": "2.03 to 2.45"}, "to_the_nearest_other_copy_Å": "2.92 to 3.10", "mean_bader_charge_e": -0.93, "work_function_eV": 4.27, "largest_move_of_a_slab_atom_Å": 0.4, "structure_Å": "C 1.14 8.41 4.41; C 0.55 9.21 3.47; C 0.21 8.41 2.28; C 0.64 7.04 2.64; C 1.21 7.07 3.90; C -4.71 5.89 2.23; C -3.70 4.94 1.99; C -2.42 5.69 1.68; C -2.76 7.18 1.85; C -4.27 7.20 1.98; C -2.46 11.53 4.21; C -1.94 11.17 3.00; C -2.92 10.39 2.25; C -4.06 10.29 3.17; C -3.78 10.97 4.32; C 3.86 10.66 4.12; C 4.63 9.45 4.19; C 4.34 8.67 3.11; C 3.33 9.35 2.28; C 3.07 10.61 2.99; C 5.48 3.43 3.33; C 4.46 3.90 2.37; C 3.92 5.12 3.00; C 4.55 5.33 4.21; C 5.51 4.28 4.41; C 0.99 3.80 3.22; C 0.97 2.80 2.25; C -0.42 2.31 2.14; C -1.16 3.08 3.11; C -0.32 3.98 3.74"}}, {"copies": 7, "per_nm²": 5.8, "each_further_copy_eV": {"rev-vdW-DF2": 8.54, "r²SCAN+rVV10": 9.41, "optB88-vdW": 8.41, "RPBE": 10.78, "range": "2.37 eV, 26% of their mean size (1.00 eV without RPBE)", "signs": "agree"}, "mean_of_all_copies_eV": {"rev-vdW-DF2": 6.0, "r²SCAN+rVV10": 6.74, "optB88-vdW": 5.88, "RPBE": 7.74}, "in_rev-vdW-DF2": {"copies_by_their_bonds": {"C to 1 Al": 6, "C to 1 Al (×2)": 1}, "bonds_to_the_slab_Å": {"C–Al": "2.05 to 2.20"}, "to_the_nearest_other_copy_Å": "2.86 to 3.02", "mean_bader_charge_e": -0.74, "work_function_eV": 4.12, "largest_move_of_a_slab_atom_Å": 0.68, "structure_Å": "C 0.41 8.25 4.50; C 0.02 8.98 3.42; C -0.04 8.11 2.22; C 0.30 6.77 2.76; C 0.58 6.88 4.09; C -4.44 6.58 4.13; C -3.05 6.19 4.02; C -2.78 5.95 2.70; C -4.02 6.09 1.90; C -5.02 6.54 2.89; C -2.48 11.04 4.47; C -2.15 11.54 3.24; C -2.38 10.51 2.21; C -2.88 9.35 2.99; C -2.93 9.68 4.31; C 5.02 10.59 4.51; C 6.05 10.68 3.62; C 5.78 9.81 2.45; C 4.48 9.19 2.79; C 4.05 9.65 4.00; C 4.57 4.73 4.12; C 4.31 4.61 2.78; C 3.52 5.77 2.32; C 3.37 6.58 3.55; C 3.98 5.96 4.60; C 7.35 1.02 2.85; C 6.56 2.02 3.40; C 7.09 3.27 3.02; C 8.21 3.05 2.21; C 8.41 1.63 2.09; C 1.41 3.63 3.43; C 1.15 2.97 2.19; C -0.33 2.81 2.12; C -0.84 3.36 3.34; C 0.21 3.84 4.11"}}], "denser_layers": "The search stopped once further copies bound over 3.5 eV more weakly than a lone one on PET-MAD. Beyond 6 in the cell further copies bind over 3.5 eV more weakly than a lone one in rev-vdW-DF2, so those rows are forced packings. A real layer may saturate well before that.", "whether_the_methods_agree_on_further_copies": {"margin_eV": 0.05, "on_each_member's_sign": {"agree": 7, "disagree": 0}, "on_each_pair's_order": {"agree": 21, "disagree": 0}}, "run_times": ["a search for a fragment's layers with the learned potential PET-MAD (160 atoms): 4,873 s on 16 vCPUs (Intel Xeon).", "anneals by molecular dynamics, and relaxations with a learned potential, and not DFT, 7 runs (100 to 160 atoms): 100 to 163 s each on one shared H100.", "relaxations with a learned potential, and not DFT, 7 runs (100 to 160 atoms): 1 to 3 s each on one shared H100.", "rev-vdW-DF2 relaxation of a slab in our DFT code, 31 runs (90 to 160 atoms): 31 to 809 s each on 16 vCPUs (AMD EPYC, Intel Xeon).", "rev-vdW-DF2 single point on a slab in our DFT code, with a search for lower electronic states, 9 runs (90 to 160 atoms): 22 to 674 s each on 16 vCPUs (AMD EPYC, Intel Xeon).", "r²SCAN+rVV10 single point on a slab in our DFT code, with a search for lower electronic states, 8 runs (90 to 160 atoms): 140 to 209 s each on 16 vCPUs (AMD EPYC, Intel Xeon).", "optB88-vdW single point on a slab in our DFT code, with a search for lower electronic states, 8 runs (90 to 160 atoms): 47 to 203 s each on 16 vCPUs (AMD EPYC, Intel Xeon).", "RPBE single point on a slab in our DFT code, with a search for lower electronic states, 8 runs (90 to 160 atoms): 38 to 205 s each on 16 vCPUs (AMD EPYC, Intel Xeon)."]}